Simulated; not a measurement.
{"series": "A molecule breaks one of a surface atom's bonds (the etchant: HF; the proton's relay: none; the surface: Si(100)-(2×1), with one Cl on each dimer atom; the site: 1; the atom's end groups at first: Cl; the kind of bond: one to the solid; the earlier steps' gas: Cl₂)", "what_changes": "the number of earlier steps on that atom", "about": "These values are gathered from the members' own records, and the series may have further members that aren't given here. A pair of members is compared in the methods that have both. The methods disagree on it if two put it in opposite orders, each by more than any stated margin, and it's otherwise too close to tell if one is within that margin. Signs are counted likewise. A percentage is null where the mean size is within the margin. Agreement between methods doesn't show that they're right.", "quantities": [{"quantity": "the barrier from the lowest earlier minimum on the surface to the saddle, in eV", "methods_and_checks": [{"for": ["0, (*Si)₂(*SiCl)SiCl, bond to *SiCl (a dimer bond)", "1, (*Si)₂SiCl₂, bond to *Si (a back bond)"], "about": "Plane-wave PAW DFT on slabs in VASP 6.6.1, with no zero-point terms. A learned potential proposed the structures, r²SCAN+rVV10 converged them, and any other method is a single point on those. Where 17 saddles from the same search were set against experiments, mostly for small molecules on silicon and metals, r²SCAN+rVV10's energy from the gas was off by 0.38 eV on average (70% of their mean size), and too low in 16. Against seven measured activation energies of eliminations from silanes, halodisilanes and germanes in the gas, r²SCAN+rVV10 with zero-point terms was off by 0.18 eV on average (8%), and missed our mark on the changes between like reactions (0.28 eV off, or about 100% of their mean size). On those molecules ωB97M-V (7%) and CCSD(T) (5%) met our marks. The highest step of one atom's removal didn't predict the measured activation energies of eight whole etches of Si and SiO₂, and missed our mark. Three of those, all by halogens or their atoms, had a stage for which no path to a stable product was found, and the other five were off by 0.8 eV on average (about 80%). These checks, and any counts of repeated searches, are from calculations in our DFT code, another code. The quickest 26 of 28 steps that were searched afresh in both codes had the same sort of outcome, though in one a search found only a part of the path. Their r²SCAN+rVV10 barriers and other energies differed by a mean 0.018 eV (under 2%), and by at most 0.05 eV but for two reaction energies (0.13 and 0.28 eV), whose searches probably found different products. The other 2 weren't compared. RPBE has no dispersion term, so can put a state that dispersion binds, as it does a large adsorbed molecule, far too high. The methods' agreement is therefore also counted without it. A value “on a cluster” is a hybrid's on the slab, corrected to the named method on a cluster that is cut from it, and so isn't independent of that hybrid's."}, {"for": ["2, (*Si)SiCl₃, bond to *Si (a back bond)"], "about": "Plane-wave PAW DFT on slabs in VASP 6.6.1, with no zero-point terms. A learned potential proposed the structures, r²SCAN+rVV10 converged them, and any other method is a single point on those. Where 17 saddles from the same search were set against experiments, mostly for small molecules on silicon and metals, r²SCAN+rVV10's energy from the gas was off by 0.38 eV on average (70% of their mean size), and too low in 16. Against seven measured activation energies of eliminations from silanes, halodisilanes and germanes in the gas, r²SCAN+rVV10 with zero-point terms was off by 0.18 eV on average (8%), and missed our mark on the changes between like reactions (0.28 eV off, or about 100% of their mean size). On those molecules ωB97M-V (7%) and CCSD(T) (5%) met our marks. The highest step of one atom's removal didn't predict the measured activation energies of eight whole etches of Si and SiO₂, and missed our mark. Three of those, all by halogens or their atoms, had a stage for which no path to a stable product was found, and the other five were off by 0.8 eV on average (about 80%). These checks, and any counts of repeated searches, are from calculations in our DFT code, another code. The quickest 26 of 28 steps that were searched afresh in both codes had the same sort of outcome, though in one a search found only a part of the path. Their r²SCAN+rVV10 barriers and other energies differed by a mean 0.018 eV (under 2%), and by at most 0.05 eV but for two reaction energies (0.13 and 0.28 eV), whose searches probably found different products. The other 2 weren't compared. RPBE has no dispersion term, so can put a state that dispersion binds, as it does a large adsorbed molecule, far too high. The methods' agreement is therefore also counted without it."}], "agreement": {"margin": 0.03, "all methods but RPBE and ωB97M-V on a cluster and CCSD(T) on a cluster": {"on_each_pair's_order": {"agree": 1, "disagree": 0}}, "all methods": {"on_each_pair's_order": {"agree": 1, "disagree": 0}}, "HSE06-D3(BJ) against r²SCAN+rVV10": {"on_each_pair's_order": {"agree": 1, "disagree": 0}, "mean_difference": 0.12, "mean_absolute_difference_as_percent_of_the_mean_size": 8.6}, "rev-vdW-DF2 against r²SCAN+rVV10": {"on_each_pair's_order": {"agree": 1, "disagree": 0}, "mean_difference": -0.05, "mean_absolute_difference_as_percent_of_the_mean_size": 3.6}, "RPBE against r²SCAN+rVV10": {"on_each_pair's_order": {"agree": 1, "disagree": 0}, "mean_difference": 0.345, "mean_absolute_difference_as_percent_of_the_mean_size": 24.6}, "ωB97M-V on a cluster against r²SCAN+rVV10": {"on_each_pair's_order": {"agree": 1, "disagree": 0}, "mean_difference": 0.14, "mean_absolute_difference_as_percent_of_the_mean_size": 10.0}}}, {"quantity": "the largest rise on the whole way from the reactants to the products, any desorption included, in eV", "methods_and_checks": [{"for": ["0, (*Si)₂(*SiCl)SiCl, bond to *SiCl (a dimer bond)", "1, (*Si)₂SiCl₂, bond to *Si (a back bond)"], "about": "Plane-wave PAW DFT on slabs in VASP 6.6.1, with no zero-point terms. A learned potential proposed the structures, r²SCAN+rVV10 converged them, and any other method is a single point on those. Where 17 saddles from the same search were set against experiments, mostly for small molecules on silicon and metals, r²SCAN+rVV10's energy from the gas was off by 0.38 eV on average (70% of their mean size), and too low in 16. Against seven measured activation energies of eliminations from silanes, halodisilanes and germanes in the gas, r²SCAN+rVV10 with zero-point terms was off by 0.18 eV on average (8%), and missed our mark on the changes between like reactions (0.28 eV off, or about 100% of their mean size). On those molecules ωB97M-V (7%) and CCSD(T) (5%) met our marks. The highest step of one atom's removal didn't predict the measured activation energies of eight whole etches of Si and SiO₂, and missed our mark. Three of those, all by halogens or their atoms, had a stage for which no path to a stable product was found, and the other five were off by 0.8 eV on average (about 80%). These checks, and any counts of repeated searches, are from calculations in our DFT code, another code. The quickest 26 of 28 steps that were searched afresh in both codes had the same sort of outcome, though in one a search found only a part of the path. Their r²SCAN+rVV10 barriers and other energies differed by a mean 0.018 eV (under 2%), and by at most 0.05 eV but for two reaction energies (0.13 and 0.28 eV), whose searches probably found different products. The other 2 weren't compared. RPBE has no dispersion term, so can put a state that dispersion binds, as it does a large adsorbed molecule, far too high. The methods' agreement is therefore also counted without it. A value “on a cluster” is a hybrid's on the slab, corrected to the named method on a cluster that is cut from it, and so isn't independent of that hybrid's."}, {"for": ["2, (*Si)SiCl₃, bond to *Si (a back bond)"], "about": "Plane-wave PAW DFT on slabs in VASP 6.6.1, with no zero-point terms. A learned potential proposed the structures, r²SCAN+rVV10 converged them, and any other method is a single point on those. Where 17 saddles from the same search were set against experiments, mostly for small molecules on silicon and metals, r²SCAN+rVV10's energy from the gas was off by 0.38 eV on average (70% of their mean size), and too low in 16. Against seven measured activation energies of eliminations from silanes, halodisilanes and germanes in the gas, r²SCAN+rVV10 with zero-point terms was off by 0.18 eV on average (8%), and missed our mark on the changes between like reactions (0.28 eV off, or about 100% of their mean size). On those molecules ωB97M-V (7%) and CCSD(T) (5%) met our marks. The highest step of one atom's removal didn't predict the measured activation energies of eight whole etches of Si and SiO₂, and missed our mark. Three of those, all by halogens or their atoms, had a stage for which no path to a stable product was found, and the other five were off by 0.8 eV on average (about 80%). These checks, and any counts of repeated searches, are from calculations in our DFT code, another code. The quickest 26 of 28 steps that were searched afresh in both codes had the same sort of outcome, though in one a search found only a part of the path. Their r²SCAN+rVV10 barriers and other energies differed by a mean 0.018 eV (under 2%), and by at most 0.05 eV but for two reaction energies (0.13 and 0.28 eV), whose searches probably found different products. The other 2 weren't compared. RPBE has no dispersion term, so can put a state that dispersion binds, as it does a large adsorbed molecule, far too high. The methods' agreement is therefore also counted without it."}], "agreement": {"margin": 0.03, "all methods but RPBE and ωB97M-V on a cluster and CCSD(T) on a cluster": {"on_each_pair's_order": {"agree": 1, "disagree": 0}}, "all methods": {"on_each_pair's_order": {"agree": 1, "disagree": 0}}, "HSE06-D3(BJ) against r²SCAN+rVV10": {"on_each_pair's_order": {"agree": 1, "disagree": 0}, "mean_difference": 0.12, "mean_absolute_difference_as_percent_of_the_mean_size": 8.6}, "rev-vdW-DF2 against r²SCAN+rVV10": {"on_each_pair's_order": {"agree": 1, "disagree": 0}, "mean_difference": -0.05, "mean_absolute_difference_as_percent_of_the_mean_size": 3.6}, "RPBE against r²SCAN+rVV10": {"on_each_pair's_order": {"agree": 1, "disagree": 0}, "mean_difference": 0.375, "mean_absolute_difference_as_percent_of_the_mean_size": 26.8}, "ωB97M-V on a cluster against r²SCAN+rVV10": {"on_each_pair's_order": {"agree": 1, "disagree": 0}, "mean_difference": 0.14, "mean_absolute_difference_as_percent_of_the_mean_size": 10.0}}}, {"quantity": "the saddle's energy from the gas, in eV", "methods_and_checks": [{"for": ["0, (*Si)₂(*SiCl)SiCl, bond to *SiCl (a dimer bond)", "1, (*Si)₂SiCl₂, bond to *Si (a back bond)"], "about": "Plane-wave PAW DFT on slabs in VASP 6.6.1, with no zero-point terms. A learned potential proposed the structures, r²SCAN+rVV10 converged them, and any other method is a single point on those. Where 17 saddles from the same search were set against experiments, mostly for small molecules on silicon and metals, r²SCAN+rVV10's energy from the gas was off by 0.38 eV on average (70% of their mean size), and too low in 16. Against seven measured activation energies of eliminations from silanes, halodisilanes and germanes in the gas, r²SCAN+rVV10 with zero-point terms was off by 0.18 eV on average (8%), and missed our mark on the changes between like reactions (0.28 eV off, or about 100% of their mean size). On those molecules ωB97M-V (7%) and CCSD(T) (5%) met our marks. The highest step of one atom's removal didn't predict the measured activation energies of eight whole etches of Si and SiO₂, and missed our mark. Three of those, all by halogens or their atoms, had a stage for which no path to a stable product was found, and the other five were off by 0.8 eV on average (about 80%). These checks, and any counts of repeated searches, are from calculations in our DFT code, another code. The quickest 26 of 28 steps that were searched afresh in both codes had the same sort of outcome, though in one a search found only a part of the path. Their r²SCAN+rVV10 barriers and other energies differed by a mean 0.018 eV (under 2%), and by at most 0.05 eV but for two reaction energies (0.13 and 0.28 eV), whose searches probably found different products. The other 2 weren't compared. RPBE has no dispersion term, so can put a state that dispersion binds, as it does a large adsorbed molecule, far too high. The methods' agreement is therefore also counted without it. A value “on a cluster” is a hybrid's on the slab, corrected to the named method on a cluster that is cut from it, and so isn't independent of that hybrid's."}, {"for": ["2, (*Si)SiCl₃, bond to *Si (a back bond)"], "about": "Plane-wave PAW DFT on slabs in VASP 6.6.1, with no zero-point terms. A learned potential proposed the structures, r²SCAN+rVV10 converged them, and any other method is a single point on those. Where 17 saddles from the same search were set against experiments, mostly for small molecules on silicon and metals, r²SCAN+rVV10's energy from the gas was off by 0.38 eV on average (70% of their mean size), and too low in 16. Against seven measured activation energies of eliminations from silanes, halodisilanes and germanes in the gas, r²SCAN+rVV10 with zero-point terms was off by 0.18 eV on average (8%), and missed our mark on the changes between like reactions (0.28 eV off, or about 100% of their mean size). On those molecules ωB97M-V (7%) and CCSD(T) (5%) met our marks. The highest step of one atom's removal didn't predict the measured activation energies of eight whole etches of Si and SiO₂, and missed our mark. Three of those, all by halogens or their atoms, had a stage for which no path to a stable product was found, and the other five were off by 0.8 eV on average (about 80%). These checks, and any counts of repeated searches, are from calculations in our DFT code, another code. The quickest 26 of 28 steps that were searched afresh in both codes had the same sort of outcome, though in one a search found only a part of the path. Their r²SCAN+rVV10 barriers and other energies differed by a mean 0.018 eV (under 2%), and by at most 0.05 eV but for two reaction energies (0.13 and 0.28 eV), whose searches probably found different products. The other 2 weren't compared. RPBE has no dispersion term, so can put a state that dispersion binds, as it does a large adsorbed molecule, far too high. The methods' agreement is therefore also counted without it."}], "agreement": {"margin": 0.03, "all methods but RPBE and ωB97M-V on a cluster and CCSD(T) on a cluster": {"on_each_pair's_order": {"agree": 1, "disagree": 0}}, "all methods": {"on_each_pair's_order": {"agree": 1, "disagree": 0}}, "HSE06-D3(BJ) against r²SCAN+rVV10": {"on_each_pair's_order": {"agree": 1, "disagree": 0}, "mean_absolute_difference_as_percent_of_the_mean_size": 14.0}, "rev-vdW-DF2 against r²SCAN+rVV10": {"on_each_pair's_order": {"agree": 1, "disagree": 0}, "mean_difference": -0.01, "mean_absolute_difference_as_percent_of_the_mean_size": 3.3}, "RPBE against r²SCAN+rVV10": {"on_each_pair's_order": {"agree": 1, "disagree": 0}, "mean_difference": 0.57, "mean_absolute_difference_as_percent_of_the_mean_size": 46.9}, "ωB97M-V on a cluster against r²SCAN+rVV10": {"on_each_pair's_order": {"agree": 1, "disagree": 0}, "mean_difference": 0.185, "mean_absolute_difference_as_percent_of_the_mean_size": 15.2}}}, {"quantity": "the adsorption energy, in eV"}, {"quantity": "the reaction energy, in eV", "methods_and_checks": [{"for": ["0, (*Si)₂(*SiCl)SiCl, bond to *SiCl (a dimer bond)", "1, (*Si)₂SiCl₂, bond to *Si (a back bond)"], "about": "Plane-wave PAW DFT on slabs in VASP 6.6.1, with no zero-point terms. A learned potential proposed the structures, r²SCAN+rVV10 converged them, and any other method is a single point on those. Where 17 saddles from the same search were set against experiments, mostly for small molecules on silicon and metals, r²SCAN+rVV10's energy from the gas was off by 0.38 eV on average (70% of their mean size), and too low in 16. Against seven measured activation energies of eliminations from silanes, halodisilanes and germanes in the gas, r²SCAN+rVV10 with zero-point terms was off by 0.18 eV on average (8%), and missed our mark on the changes between like reactions (0.28 eV off, or about 100% of their mean size). On those molecules ωB97M-V (7%) and CCSD(T) (5%) met our marks. The highest step of one atom's removal didn't predict the measured activation energies of eight whole etches of Si and SiO₂, and missed our mark. Three of those, all by halogens or their atoms, had a stage for which no path to a stable product was found, and the other five were off by 0.8 eV on average (about 80%). These checks, and any counts of repeated searches, are from calculations in our DFT code, another code. The quickest 26 of 28 steps that were searched afresh in both codes had the same sort of outcome, though in one a search found only a part of the path. Their r²SCAN+rVV10 barriers and other energies differed by a mean 0.018 eV (under 2%), and by at most 0.05 eV but for two reaction energies (0.13 and 0.28 eV), whose searches probably found different products. The other 2 weren't compared. RPBE has no dispersion term, so can put a state that dispersion binds, as it does a large adsorbed molecule, far too high. The methods' agreement is therefore also counted without it. A value “on a cluster” is a hybrid's on the slab, corrected to the named method on a cluster that is cut from it, and so isn't independent of that hybrid's."}, {"for": ["2, (*Si)SiCl₃, bond to *Si (a back bond)"], "about": "Plane-wave PAW DFT on slabs in VASP 6.6.1, with no zero-point terms. A learned potential proposed the structures, r²SCAN+rVV10 converged them, and any other method is a single point on those. Where 17 saddles from the same search were set against experiments, mostly for small molecules on silicon and metals, r²SCAN+rVV10's energy from the gas was off by 0.38 eV on average (70% of their mean size), and too low in 16. Against seven measured activation energies of eliminations from silanes, halodisilanes and germanes in the gas, r²SCAN+rVV10 with zero-point terms was off by 0.18 eV on average (8%), and missed our mark on the changes between like reactions (0.28 eV off, or about 100% of their mean size). On those molecules ωB97M-V (7%) and CCSD(T) (5%) met our marks. The highest step of one atom's removal didn't predict the measured activation energies of eight whole etches of Si and SiO₂, and missed our mark. Three of those, all by halogens or their atoms, had a stage for which no path to a stable product was found, and the other five were off by 0.8 eV on average (about 80%). These checks, and any counts of repeated searches, are from calculations in our DFT code, another code. The quickest 26 of 28 steps that were searched afresh in both codes had the same sort of outcome, though in one a search found only a part of the path. Their r²SCAN+rVV10 barriers and other energies differed by a mean 0.018 eV (under 2%), and by at most 0.05 eV but for two reaction energies (0.13 and 0.28 eV), whose searches probably found different products. The other 2 weren't compared. RPBE has no dispersion term, so can put a state that dispersion binds, as it does a large adsorbed molecule, far too high. The methods' agreement is therefore also counted without it."}], "agreement": {"margin": 0.03, "all methods but RPBE": {"on_each_pair's_order": {"agree": 3, "disagree": 0}}, "all methods": {"on_each_pair's_order": {"agree": 3, "disagree": 0}}, "HSE06-D3(BJ) against r²SCAN+rVV10": {"on_each_pair's_order": {"agree": 3, "disagree": 0}, "mean_difference": 0.303, "mean_absolute_difference_as_percent_of_the_mean_size": 13.7}, "rev-vdW-DF2 against r²SCAN+rVV10": {"on_each_pair's_order": {"agree": 3, "disagree": 0}, "mean_difference": 0.307, "mean_absolute_difference_as_percent_of_the_mean_size": 13.9}, "RPBE against r²SCAN+rVV10": {"on_each_pair's_order": {"agree": 3, "disagree": 0}, "mean_difference": 0.0267, "mean_absolute_difference_as_percent_of_the_mean_size": 40.1}}}]}